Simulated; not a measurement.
{"formula": "CaTm2S4", "space_group": "Pnma", "property": "large polarons", "method": {"name": "r²SCAN, by Fröhlich's model and Feynman's solution of it, from the band masses, the Born charges and the vibrations at Γ", "program": "our DFT code", "known_error": "In our tests on six simple semiconductors and halides, the electrons' coupling lay within 20% of the value that follows from measurements in five (listed by Devreese, arXiv:cond-mat/0004497) and was half of it in CuCl (whose measured phonon we took from memory), and holes, edges of d or f bands and compounds of Pb, Bi or Po weren't tested; none of those tests used our PAW files with 4f in the core."}, "notes": ["With 4f held in the core, the band edges are those of the other electrons, and the real crystal may have a 4f level between them.", "Masses are in electron masses, at the polar phonons' energy from each band edge, and α is the Fröhlich coupling. The model leaves out short-range forces, which can trap a carrier whatever its α.", "The remaining notes are on the crystal's structure and ground state.", "Tm is calculated as trivalent, with its 4f electrons held in the core, so their moment and levels are left out. Its PAW file is pslibrary's, regenerated with an added f projector that was set by agreement with VASP.", "Tm's empty 4f level may really lie below the conduction band, and narrow the gap.", "The gap in r²SCAN is typically 20 to 30% too narrow, by our tests."], "structure": {"cell": {"a": 12.822, "b": 3.846, "c": 12.989}, "sites": [["Ca", "4c", 0.1308, 0.25, 0.0833], ["Tm", "4c", 0.3528, 0.25, 0.2977], ["Tm", "4c", 0.393, 0.25, 0.9172], ["S", "4c", 0.0308, 0.25, 0.8815], ["S", "4c", 0.242, 0.25, 0.4737], ["S", "4c", 0.2827, 0.25, 0.7384], ["S", "4c", 0.4662, 0.25, 0.118]], "relaxed_in": "r²SCAN", "starting_structure": "a calculated one from the Materials Project"}, "values": {"electron_frohlich_coupling": 1.49, "electron_polaron_binding_meV": 59, "electron_polaron_mass_m_e": 0.64, "hole_frohlich_coupling": 2.06, "hole_polaron_binding_meV": 84, "hole_polaron_mass_m_e": 1.3, "mean_longitudinal_polar_phonon_meV": 39}, "ground_state": {"method": "r²SCAN", "program": "our DFT code", "energy_above_hull_meV_per_atom": 0, "magnetic_order_without_4f_moments": "none"}, "notes_on_the_results": {"notes": ["ε∞ is 5.58 and ε₀ is 14.6, and 1/ε∞ − 1/ε₀, as a mean over directions, is 0.111. The longitudinal polar modes that screen most lie at about 39 meV.", "Electrons, at Γ: the conductivity mass is 0.47, and α uses ⟨√m⟩² = 0.51. Summed over the polar modes, α is 1.49, and with a mean phonon of 39 meV the length √(ħ/2mω) is 13.8 Å. The polaron is bound by 59.4 meV, and its mass is 0.64. With the band's anisotropy, the coupling adds to the polaron's mass, to first order, as α = 1.67 would in a round band. By direction and band, the masses run from about 0.26 to 1.2 or more, so one mass stands for them only roughly.", "Holes, at Γ: the conductivity mass is 0.75, and α uses ⟨√m⟩² = 1.0. Summed over the polar modes, α is 2.06, and with a mean phonon of 40 meV the length √(ħ/2mω) is 9.7 Å. The polaron is bound by 83.6 meV, and its mass is 1.3. With the band's anisotropy, the coupling adds to the polaron's mass, to first order, as α = 2.91 would in a round band. By direction and band, the masses run from about 0.28 to 3.5 or more, so one mass stands for them only roughly.", "Each band within 0.12 eV of an edge is calculated out to 0.4 Å⁻¹ from it, and interpolated smoothly between the calculated directions. The conductivity mass is from the carriers' mean squared speed in those bands, by Boltzmann's weights. Their kT is set to two fifths of the phonons' energy, so that a parabolic band's current would be carried at that energy.", "For the coupling and the range of masses, a band is taken as a parabola in each direction, which understates α and the polaron's mass where it flattens further out. Where it doesn't reach the phonons' energy, the parabola is fitted where it comes nearest to that, and is rough. In the coupling, a split-off band counts by its Boltzmann factor at 300 K, or is left out if it's over 0.04 eV away and flat in some direction. A polaron's mass is the conductivity mass times the factor that Feynman's whole solution gives for the ellipsoid that best fits its band."]}, "run_times": {"this_property": ["Our DFT code, r²SCAN DFPT Γ-point phonons, permittivity and Born charges with their ground state (28 atoms, 32 k-points, 192-point k-mesh for the field's response in a reduced basis): 26 min on 16 vCPUs (Intel Xeon).", "Our DFT code, r²SCAN single point with band energies (28 atoms, 20 k-points, bands at 56 k-points): 20 s on 16 vCPUs (AMD EPYC).", "Together these used 7.2 vCPU-hours."]}}